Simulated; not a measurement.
{"formula": "Mg4Ag2Ga", "space_group": "R-3m", "property": "orbital make-up of the electronic states", "method": {"name": "r²SCAN, with Löwdin's projections of the states", "program": "our DFT code", "known_error": "In our tests on 61 crystals, our DFT code and VASP agreed within 0.05 eV on a centre and 1 point on a share nine times in ten, but another choice of orbitals often changes a share by 10 to 60% of itself, and typically moves a centre by 0.1 eV, or by 0.3 for an early metal's d and 0.7 for a metal's p."}, "notes": ["Our DFT code projects the states on free atoms' orbitals, made orthogonal by Löwdin's method, and our own script averages over energy, so counts and shares are approximate.", "A shell's centre is the mean energy of the middle 80% of its filled states, over all its element's atoms, and its marks are the means around their 10% and 90% points. Its count includes its share of the bonds, so a formally empty shell has one too.", "Energies are from the Fermi level, and states are counted down to −12 eV, or −17 for Ga 4s and Ga 4p. A shell may have gaps between its marks, so its centre is a mean and needn't be a level. Weight in a distant band can pull a mark far out, and the centre too.", "Densities of states are of both spins, and are converged to about 5%, except beside narrow peaks and in dips. Those at the Fermi level are averaged over about 0.1 eV, so beside a steep edge they take in its tail."], "caution": "Some of these results are doubtful; see the notes after them.", "structure": {"cell": {"a": 4.625, "c": 22.706}, "sites": [["Mg", "6c", 0, 0, 0.1288], ["Mg", "6c", 0, 0, 0.3799], ["Ag", "6c", 0, 0, 0.2512], ["Ga", "3a", 0, 0, 0]], "relaxed_in": "r²SCAN", "starting_structure": "a calculated one from the Alexandria database"}, "values": {"filled_shells": {"Ag 4d": {"electrons_per_atom": 9.9, "centre_eV": -5.57, "lower_mark_eV": -5.9, "upper_mark_eV": -5.1}, "Ga 4s": {"electrons_per_atom": 1.7, "centre_eV": -6.37, "lower_mark_eV": -8.5, "upper_mark_eV": -2.1}, "Ga 4p": {"electrons_per_atom": 3.6, "centre_eV": -2.83, "lower_mark_eV": -5.9, "upper_mark_eV": -0.7}}, "states_at_the_fermi_level_per_eV_per_atom": 0.33, "mean_states_per_eV_per_atom_in_ranges_from_the_fermi_level": {"−1.5 to 0 eV": 0.31, "−0.3 to 0 eV": 0.31, "0 to 0.3 eV": 0.34, "0 to 1.5 eV": 0.33}, "shares_at_the_fermi_level_percent": {"Ga 4p": 20, "Ga 4s": 4, "Ag 4d": 2, "the rest": 73}, "states_at_the_fermi_level_per_eV_per_atom_of_its_element": {"Ag 4d": 0.026, "Ga 4s": 0.1, "Ga 4p": 0.47}}, "ground_state": {"method": "r²SCAN", "program": "our DFT code", "energy_above_hull_meV_per_atom": 81, "magnetic_order": "none"}, "notes_on_the_results": {"notes": ["Within 1.5 eV of the Fermi level the density of states, per eV and atom and averaged over about 0.1 eV, is highest (0.40) at −1.40 eV. Within 1.5 eV of the Fermi level it is lowest (0.27) at −0.70 eV.", "The rest of the states lies in shells that aren't named, such as most elements' outer s, or in no orbital, as between the atoms. At the Fermi level it is so large that the named shells are a poor description. Most metals' empty p shells aren't projected on, so their neighbours' counts and shares take in part of that weight."]}, "run_times": {"this_property": ["Our DFT code, r²SCAN single point with density of states (7 atoms, 9×9×9 k-mesh, 17×17×17 k-mesh for the density of states): 19 s on 16 vCPUs (Intel Xeon)."]}}